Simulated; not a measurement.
{"formula": "YHfF7", "space_group": "P2_1", "property": "Bader charges", "method": {"name": "r²SCAN, with Bader's analysis of the density", "program": "our DFT code", "known_error": "In our tests on over 100 crystals, our DFT code's and VASP's mean charges of an element differed by 0.01 e in the median, and by about 0.3 e at most, in perchlorates, where our DFT code's match a calculation with all the electrons."}, "notes": ["A Bader charge is not an oxidation state: in a salt it's usually smaller, and in an alloy it also counts how the atoms share the space.", "Our own script averages the atoms' charges, and gives any maximum of the density on a bond between two like atoms of a non-metal or metalloid to those atoms.", "The values leave out spin–orbit coupling.", "The remaining notes are on the crystal's structure and ground state.", "The gap of a halide in r²SCAN is typically 25 to 35% too narrow, by our tests."], "structure": {"cell": {"a": 6.021, "b": 5.748, "c": 8.196, "beta": 103.04}, "sites": [["Y", "2a", 0.153, 0, 0.1872], ["Hf", "2a", 0.3154, 0.9922, 0.7256], ["F", "2a", 0.04, 0.2955, 0.0186], ["F", "2a", 0.0686, 0.2299, 0.7086], ["F", "2a", 0.0999, 0.7222, 0.7089], ["F", "2a", 0.2662, -0.0019, 0.4767], ["F", "2a", 0.3629, 0.9898, 0.9748], ["F", "2a", 0.4395, 0.2535, 0.2655], ["F", "2a", 0.4337, 0.729, 0.2546]], "relaxed_in": "r²SCAN", "starting_structure": "a calculated one from the Materials Project"}, "values": {"mean_charges_e": {"Y": 2.45, "Hf": 2.94, "F": -0.77}, "mean_basin_volumes_Å3": {"Y": 11.8, "Hf": 9.8, "F": 15.6}}, "ground_state": {"method": "r²SCAN", "program": "our DFT code", "energy_above_hull_meV_per_atom": 14, "magnetic_order": "none"}, "notes_on_the_results": {"notes": ["The basins leave out 5% of the cell, where the density is under 0.001 electrons per bohr³."]}, "run_times": {"this_property": ["Our DFT code, r²SCAN single point with Bader charges (18 atoms, 144 k-points): 17 s on 16 vCPUs (AMD EPYC)."]}}